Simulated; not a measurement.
{"formula": "CaPbBr4", "space_group": "C2/m", "property": "refractive index and optical absorption", "method": {"name": "r²SCAN with spin–orbit coupling, by independent particles, with the shift that would give HSE06's gap without the coupling, and without excitons, local fields or phonons", "program": "dft", "known_error": "In our tests it missed 15 measured gaps of compounds of Tl, Pb or Bi by 0.4 eV on average, mostly too low, and eight refractive indices were 4% too high."}, "notes": ["Each transition is smeared by 0.1 eV, which limits how well an onset is placed.", "Local fields would lower the index and the absorption most for light polarised perpendicular to its layers. In our tests on four layered semiconductors, that index less the one within the layers was 0.2 to 0.6 too high, so a large birefringence may be half the real one, and a small one many times too small or of the wrong sign.", "In our tests on five halides of Tl or Pb, HSE06's gap with the coupling was 0.4 to 1.0 eV narrower than the measured one.", "The remaining notes are on the crystal's structure and ground state.", "Without spin–orbit coupling, the gap in r²SCAN+rVV10 of a halide of Tl or Pb is typically about 10% too narrow.", "With spin–orbit coupling a gap in r²SCAN+rVV10 is usually too narrow, so it needn't be nearer the real one than the gap without."], "structure": {"cell": {"a": 14.531, "b": 4.293, "c": 7.539, "beta": 120.66}, "sites": [["Ca", "2a", 0, 0, 0], ["Pb", "2d", 0, 0.5, 0.5], ["Br", "4i", 0.1301, 0, 0.8106], ["Br", "4i", 0.3736, 0, 0.7198]], "relaxed_in": "r²SCAN+rVV10", "starting_structure": "a calculated one, made by putting other elements into a structure from the Materials Project or the Crystallography Open Database and relaxing it with the learned potential PET-OMat"}, "values": {"refractive_index_at_long_wavelengths": 2.03, "electronic_permittivity": 4.13, "refractive_index_at_589_nm": 2.13, "refractive_index_at_589_nm_by_polarisation": {"nearly perpendicular to the bc plane": 2.06, "along b": 2.15, "at 9° from c": 2.17}, "birefringence_at_long_wavelengths": 0.098, "birefringence_at_589_nm": 0.113, "abbe_number": 14, "onset_of_direct_absorption_at_1_per_μm_eV": 3.47, "onset_above_band_gap_eV": 0.09, "onset_of_direct_absorption_at_10_per_μm_eV": 3.83, "direct_absorption_at_589_nm_per_μm": 0, "efficiency_of_an_ideal_solar_cell_0.5_μm_thick_by_direct_absorption_percent": 1.3}, "ground_state": {"method": "r²SCAN+rVV10", "program": "dft", "energy_above_hull_meV_per_atom": 21, "magnetic_order": "none"}, "notes_on_the_results": {"notes": ["Every transition is moved up by 0.41 eV, which without the coupling would make the least direct gap 4.10 eV, as in HSE06. The coupling narrows r²SCAN's least direct gap by 0.65 eV, to 3.03 eV, which the shift makes 3.45 eV. It narrows r²SCAN's band gap by 0.58 eV, and the same change turns the 3.96 eV in HSE06 into 3.38 eV.", "Some polarisation reaches 1 per μm at 3.45 eV, and at 3.55 eV all of them do, a spread of 0.10 eV. The first polarisation lies perpendicular to the ab plane and the last at 6° from a, 85° apart.", "Up to 10 eV, the mean ε₂, smoothed by 0.1 eV, has peaks of 3.2 at 4.1 eV, 4.2 at 5.0 eV and 5.5 at 6.2 eV.", "Without the coupling, by the same functional and shift, absorption would reach 1 per μm at 4.16 eV, which is 0.20 eV above its band gap of 3.96 eV; the spread between polarisations would be 0.38 eV; the index at 589 nm would be 2.07; the Abbe number would be 19.3; a film's efficiency would be 0.0%."]}, "run_times": {"this_property": ["r²SCAN single point, 2 runs (6 atoms): 6 s (48 k-points) and 10 s (200 k-points) on 4 vCPUs (Intel Xeon).", "r²SCAN single point with band energies, 2 runs (6 atoms, 48 k-points): 9 s (bands at 36 k-points) and 13 s (bands at 106 k-points) on 4 vCPUs (Intel Xeon).", "HSE06 single point with band energies (6 atoms, 36 k-points, bands at 3 k-points): 10 s on 16 vCPUs (AMD EPYC).", "r²SCAN+SOC single point with band energies (6 atoms, 48 k-points, with a search for the band edges over many further k-points): 8 s on 16 vCPUs (AMD EPYC).", "r²SCAN+SOC single point with independent-particle optics (6 atoms, 108 k-points, 2,916-point k-mesh for the optics, 134 bands): 3.4 min on 16 vCPUs (AMD EPYC).", "r²SCAN single point with independent-particle optics (6 atoms, 108 k-points, 2,916-point k-mesh for the optics, 67 bands): 30 s on 16 vCPUs (AMD EPYC).", "r²SCAN single point with independent-particle optics (6 atoms, 96 k-points, 48-point k-mesh for the optics, 67 bands, k·p interpolation between the k-points): 32 s on 4 vCPUs (Intel Xeon).", "Together these used 72 vCPU-minutes."]}}